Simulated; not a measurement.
{"formula": "Sb2TeSe2", "space_group": "R3m", "property": "point defect", "of": {"defect": "Sb vacancy", "site": ["Sb", "3a", 0, 0, 0.2097]}, "method": {"name": "r²SCAN+rVV10 supercell at one k-point, searched from several starting structures in PBEsol, corrected for its size, and set against HSE06's band edges", "program": "VASP 6.6.1, with our DFT code for the band edges and the permittivity, and pydefect 0.10.1 for the correction", "known_error": "This sort of defect wasn't checked systematically, but donors' levels deeper than 0.1 eV were 0.4 eV from measured ones on average, and anion vacancies' 0.6 eV; formation energies were 0.5 eV off for Schottky and Frenkel pairs, nearly all in halides, and a like calculation of neutral oxygen vacancies was 0.8 eV off."}, "notes": ["Charges from +1 to −3 were calculated, in a supercell of 50 atoms whose images lie 10.9 Å apart. There, at one mean-value k-point, away from Γ, VASP relaxed 26 defect structures with PBEsol, and then, with r²SCAN+rVV10, the best at each charge that the defect held. A relaxation stops, often at its first step in the second functional, once it is predicted to gain under 4 meV more in the first or 8 meV in the second, and that gain is counted. One that runs out of steps may have up to 50 meV left. The size correction (after Kumagai and Oba) uses a static permittivity of 21 to 189 by axis. Of two sites it is on the one that is lowest at a charge of −3, by 0.23 eV in PBEsol. Its other charges were started only there, and on another site its levels may differ.", "At a charge of −1 or above, the vacancy's holes can bond the anions around it in many ways. So further starting structures brought those anions together, or moved one towards the empty site. The most promising new structures, if any, were also relaxed in r²SCAN+rVV10, and count where it finds them clearly lower. A still lower one isn't ruled out.", "Only the nearest neighbours are listed, so longer bonds may be left out.", "The remaining notes are on the crystal's structure and ground state.", "The ground state's two gaps alone don't show whether spin–orbit coupling has inverted the bands.", "Without spin–orbit coupling, a narrow gap in r²SCAN+rVV10 of a compound of Sb, Te, Hg or Tl can be too wide as well as too narrow.", "With spin–orbit coupling a gap in r²SCAN+rVV10 is usually too narrow, unless the bands are inverted, so it needn't be nearer the real one than the gap without."], "caution": "The crystal's structure or ground state is in some doubt; see the notes after the results.", "structure": {"cell": {"a": 4.116, "c": 29.679}, "sites": [["Sb", "3a", 0, 0, 0], ["Sb", "3a", 0, 0, 0.2097], ["Te", "3a", 0, 0, 0.3928], ["Se", "3a", 0, 0, 0.6041], ["Se", "3a", 0, 0, 0.8258]], "relaxed_in": "r²SCAN+rVV10", "starting_structure": "a calculated one from the Materials Project"}, "values": {"host_band_gap_eV": 0.64, "stable_charges": [0, -1, -2, -3], "transition_levels": [{"charges": "0/-1", "above_valence_band_eV": 0.0, "below_conduction_band_eV": 0.64, "kind": "shallow acceptor"}, {"charges": "-1/-2", "above_valence_band_eV": 0.01, "below_conduction_band_eV": 0.64, "kind": "shallow acceptor"}, {"charges": "-2/-3", "above_valence_band_eV": 0.01, "below_conduction_band_eV": 0.63, "kind": "shallow acceptor"}], "formation_energy_with_fermi_level_at_valence_band_top_eV": {"+1": 1.4, "0": 0.82, "-1": 0.82, "-2": 0.82, "-3": 0.84}, "formation_energy_with_fermi_level_in_mid_gap_eV": -0.13, "growth_for_these_energies": {"favours_the_defect": "most", "chemical_potentials_from_elements_at_0_K_eV": {"Sb": -0.36}, "in_equilibrium_with": ["the phases into which the crystal would decompose, in its place", "elemental Te", "solid Sb₂Se₃ from the Materials Project", "solid Sb₂Te₂Se from the Materials Project"]}, "opposite_growth": {"chemical_potentials_from_elements_at_0_K_eV": {"Sb": 0.0}, "in_equilibrium_with": ["the phases into which the crystal would decompose, in its place", "elemental Sb"], "adds_to_formation_energy_eV": 0.36}}, "ground_state": {"method": "r²SCAN+rVV10", "program": "our DFT code", "energy_above_hull_meV_per_atom": 9, "magnetic_order": "none"}, "notes_on_the_results": {"notes": ["Aligned by the mean electrostatic potential, HSE06's valence-band top lies 0.07 eV below r²SCAN+rVV10's, and its conduction-band bottom 0.03 eV above r²SCAN+rVV10's, whose gap is 0.54 eV with the supercell's settings. These values leave out spin–orbit coupling, which narrows the ground state's gap by 0.33 eV. Unless it is said below, a deep level stays put while those edges move, so its depth changes by that edge's shift.", "The level (0/−1) is shallow: no deeper state of its hole was found by a search that began in PBEsol, and a hydrogen-like model with a calculated band mass of 0.82 free-electron masses binds it by under 0.01 eV. The level (−1/−2) is shallow: no deeper state of its hole was found by a search that began in PBEsol, and a hydrogen-like model with a calculated band mass of 0.82 free-electron masses binds it by under 0.01 eV. The level (−2/−3) is shallow: no deeper state of its hole was found by a search that began in PBEsol, and a hydrogen-like model with a calculated band mass of 0.82 free-electron masses binds it by roughly 0.012 eV. No positive state was found to be stable in the gap (though the crossing (+1/−3) lies only 0.14 eV inside the valence band).", "At a charge of −3, its 6 nearest Se (at first 2.81 to 2.99 Å away) move about 0.05 Å outwards.", "At a charge of +1 it or the atoms near it can rearrange, but the best such structure that was found misses being stable by 0.58 eV where it comes nearest: one Se atom nearby moves 2.6 Å, into the empty site, and then has 2 Se at 2.39 Å.", "These energies put the crystal 9 meV per atom above its competing phases of other formulas, which is within the functional's error, so it is taken as level with them, which narrows the chemical potentials' range or fixes them.", "With the Fermi level less than 0.36 eV below the conduction-band bottom its energy is below zero, so it would form until it had pushed the Fermi level back.", "The remaining notes are on the crystal's structure and ground state.", "Learned potentials relaxed some other structures of this formula and put them higher, and DFT didn't calculate them, so one may still be lower."]}, "run_times": {"this_property": ["Our DFT code, r²SCAN single point, 2 runs (5 atoms): 7 s (100 k-points) and 10 s (338 k-points) on 4 vCPUs (AMD EPYC).", "Our DFT code, r²SCAN single point with band energies, 4 runs (5 atoms): from 7 s (144 k-points, bands at 4 k-points) to 17 s (200 k-points, bands at 104 k-points) on 4 vCPUs (AMD EPYC), summing to 45 s.", "Our DFT code, HSE06 single point with band energies (5 atoms, 121 k-points, bands at 8 k-points): 1.9 min on 16 vCPUs (AMD EPYC).", "Our DFT code, r²SCAN DFPT Γ-point phonons, permittivity and Born charges with their ground state (5 atoms, 338 k-points, 3,267-point k-mesh for the density and further k-points of its own for the field's response): 74 s on 16 vCPUs (AMD EPYC).", "pydefect, finite-size charge corrections, 27 runs: 2 to 5 s each on 4 vCPUs, summing to 82 s.", "Its runs, timed or not, include those on the perfect crystal, and any on an element, but not those behind its hull of competing phases."]}}